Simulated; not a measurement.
{"material": "amorphous Ga₀.₉Dy₀.₁O₁.₅ on SiGe₃", "family": "amorphous insulators on silicon, germanium and other cubic channels", "design": {"channel": "SiGe3", "host": "Ga", "guest": "Dy", "share": 0.1, "nitrogen": 0}, "what": "one periodic stack of amorphous Ga₀.₉Dy₀.₁O₁.₅ and SiGe₃(001), with two interfaces", "formula": "Dy6Ga52Ge64O103Si24", "method": "A stack is periodic, with two abrupt interfaces on SiGe₃(001), and has no native oxide, interlayer, hydrogen or fixed charge. The insulator has just enough extra anions to take the electrons of the faces' cut bonds. The channel is an unstrained, ordered cell of eight atoms, and not a random alloy. The insulator was melted and quenched between the faces by the learned potential PET-MAD, with every mass set to 25 u, under restraints that keep the channel whole, its back bonds free of anions, the anions apart and the film unpolarised. Then r²SCAN relaxed it for up to about eight steps at one k-point, with the channel's inner planes held, and lined up the two sides by the potentials at their atoms. The insulator's edges are medians over 6 cells of the glass alone, which PET-MAD quenched and r²SCAN relaxed. They are from PBE0 with 1/ε∞ of exact exchange, in one snapshot of PET-MAD's zero-point and 300 K vibrations. The channel's edges are HSE06's at r²SCAN's lattice, with the valence edge raised as spin–orbit coupling raises r²SCAN's. The code is our DFT code, but for the channel's lattice and spin–orbit shift and the glass's ε∞, which are VASP's.", "check_against_measurements": {"summary": "This method failed its check, against internal photoemission from one group on 12 channels and photoemission from seven groups on silicon. Between channels, a change in the insulator's conduction edge over the channel's valence edge was 0.68 eV off (root mean square), where 0.5 was allowed and predicting no change gives 0.70. A change of insulator was 0.69 eV off for electrons, against 0.64, and 0.87 for holes, against 0.92. Without silica, both were about twice as far off as predicting no change. Against internal photoemission, the conduction edges of insulators other than silica lay 0.5 eV too low on silicon, on average, and 0.5 eV too high on germanium. Barriers for holes were 0.7 eV too high on average, and Al₂O₃'s and HfO₂'s on silicon 0.9 to 2.3 eV too high. Nine of the alloy channels weren't compared, SiGe among them. The channel's gap, which the barrier for electrons subtracts, is unchecked, as are the density, the permittivity and the bonds.", "properties": {}}, "known_limit": "Where our DFT code holds a lanthanide's 4f shell in the core, it uses pslibrary's PAW files with an added f projector. That projector was set by agreement with VASP, so a repeat in VASP isn't wholly independent.", "caveats": ["The potential feels no long-range field, and it sets where the ions near the interface end up, and so the interface's dipole. Melting eight pairs again in r²SCAN moved their mean barriers by up to 0.7 eV, and the standard errors leave that out.", "A stack has a gap if r²SCAN gives it over 0.3 eV at its one k-point. The others are averaged in, and the mean is unsound if they are the majority.", "The learned potential treated Dy as Y. DFT has Dy with its 4f shell in the core, so the edges leave out any 4f levels.", "By our own rule, a cell is partly crystallised if its cations' strongest Bragg peak is over half a perfect crystal's. Glassy ones have 0.15 to 0.4 of it, and some lie between.", "The hybrid's gaps of these glasses can miss those of real films by about 2 eV either way. Silica's is 9.9 eV against a measured 8.9 (Afanas'ev and Stesmans, 2000)."], "this_stack": {"electron_barrier_ev": -0.006, "hole_barrier_ev": 4.076, "r2scan_gap_at_one_k_point_ev": 0.628}, "mean_of_all_stacks": {"electron_barrier_ev": 0.419, "hole_barrier_ev": 3.65, "percent_with_a_gap": 100.0}, "partly_crystallised": false, "strongest_bragg_peak_of_the_cations": 0.204, "mean_atom_of_the_channel_faces": {"bonds_to_insulator_anions": 2.062, "bonds_to_insulator_cations": 0.0, "bonds_along_the_face": 0.0, "share_with_under_four_bonds": 0.0}, "largest_force_left_ev_angstrom": 0.08, "quench_ps": 15.0, "structure_from_learned_potential": {"lattice_angstrom": [[11.229, 0.0, 0.0], [0.0, 11.229, 0.0], [0.0, 0.0, 32.294]], "sites_fractional": [["Ge", 0.9734, 0.9746, 0.4347], ["Ge", 0.2609, 0.263, 0.4319], ["Ge", 0.9672, 0.4704, 0.4404], ["Ge", 0.255, 0.763, 0.434], ["Ge", 0.4616, 0.9802, 0.4388], ["Ge", 0.7636, 0.257, 0.4292], ["Ge", 0.4822, 0.469, 0.4332], ["Ge", 0.7567, 0.7676, 0.435], ["Ge", 0.363, 0.1164, 0.39], ["Ge", 0.3714, 0.6201, 0.393], ["Ge", 0.8762, 0.1181, 0.3885], ["Ge", 0.8659, 0.6174, 0.394], ["Si", 0.1193, 0.3803, 0.3932], ["Si", 0.1221, 0.8757, 0.3906], ["Si", 0.6254, 0.3728, 0.3884], ["Si", 0.6193, 0.8831, 0.394], ["Si", 0.2422, 0.9948, 0.3472], ["Si", 0.245, 0.4995, 0.3495], ["Si", 0.7437, 0.9982, 0.3484], ["Si", 0.7468, 0.4982, 0.3479], ["Ge", 0.0033, 0.2504, 0.3486], ["Ge", 0.9973, 0.7449, 0.35], ["Ge", 0.4979, 0.2445, 0.3485], ["Ge", 0.5002, 0.75, 0.3505], ["Ge", 0.1264, 0.1236, 0.3043], ["Ge", 0.3736, 0.3764, 0.3043], ["Ge", 0.1264, 0.6236, 0.3043], ["Ge", 0.3736, 0.8764, 0.3043], ["Ge", 0.6264, 0.1236, 0.3043], ["Ge", 0.8736, 0.3764, 0.3043], ["Ge", 0.6264, 0.6236, 0.3043], ["Ge", 0.8736, 0.8764, 0.3043], ["Ge", 0.0014, 0.9986, 0.2598], ["Ge", 0.2486, 0.2514, 0.2598], ["Ge", 0.0014, 0.4986, 0.2598], ["Ge", 0.2486, 0.7514, 0.2598], ["Ge", 0.5014, 0.9986, 0.2598], ["Ge", 0.7486, 0.2514, 0.2598], ["Ge", 0.5014, 0.4986, 0.2598], ["Ge", 0.7486, 0.7514, 0.2598], ["Ge", 0.3736, 0.1236, 0.2164], ["Ge", 0.3736, 0.6236, 0.2164], ["Ge", 0.8736, 0.1236, 0.2164], ["Ge", 0.8736, 0.6236, 0.2164], ["Si", 0.1264, 0.3764, 0.2164], ["Si", 0.1264, 0.8764, 0.2164], ["Si", 0.6264, 0.3764, 0.2164], ["Si", 0.6264, 0.8764, 0.2164], ["Si", 0.2486, 0.9986, 0.1739], ["Si", 0.2486, 0.4986, 0.1739], ["Si", 0.7486, 0.9986, 0.1739], ["Si", 0.7486, 0.4986, 0.1739], ["Ge", 0.0014, 0.2514, 0.1739], ["Ge", 0.0014, 0.7514, 0.1739], ["Ge", 0.5014, 0.2514, 0.1739], ["Ge", 0.5014, 0.7514, 0.1739], ["Ge", 0.1264, 0.1236, 0.1304], ["Ge", 0.3736, 0.3764, 0.1304], ["Ge", 0.1264, 0.6236, 0.1304], ["Ge", 0.3736, 0.8764, 0.1304], ["Ge", 0.6264, 0.1236, 0.1304], ["Ge", 0.8736, 0.3764, 0.1304], ["Ge", 0.6264, 0.6236, 0.1304], ["Ge", 0.8736, 0.8764, 0.1304], ["Ge", 0.0091, 0.9907, 0.0868], ["Ge", 0.25, 0.253, 0.0822], ["Ge", 0.0036, 0.4926, 0.0838], ["Ge", 0.253, 0.7512, 0.0862], ["Ge", 0.4978, 0.9973, 0.0831], ["Ge", 0.7477, 0.2573, 0.0856], ["Ge", 0.5034, 0.4949, 0.0833], ["Ge", 0.7507, 0.7529, 0.0862], ["Ge", 0.3641, 0.117, 0.0366], ["Ge", 0.3747, 0.6233, 0.0404], ["Ge", 0.8727, 0.1166, 0.0489], ["Ge", 0.8718, 0.6217, 0.044], ["Si", 0.1267, 0.3743, 0.0347], ["Si", 0.1541, 0.8923, 0.0433], ["Si", 0.637, 0.3836, 0.0376], ["Si", 0.634, 0.8771, 0.041], ["Si", 0.2326, 0.0838, 0.9757], ["Si", 0.2285, 0.5328, 0.995], ["Si", 0.7389, 0.0255, 0.0023], ["Si", 0.746, 0.5276, 0.9934], ["Ge", 0.9997, 0.2154, 0.9985], ["Ge", 0.0276, 0.7456, 0.0137], ["Ge", 0.5218, 0.2335, 0.9982], ["Ge", 0.5309, 0.7286, 0.9994], ["O", 0.8257, 0.0758, 0.6427], ["O", 0.4782, 0.5072, 0.5689], ["O", 0.0586, 0.3187, 0.5502], ["O", 0.2372, 0.4618, 0.6057], ["Dy", 0.8467, 0.7389, 0.7451], ["Ga", 0.6189, 0.0284, 0.8705], ["Ga", 0.3537, 0.8912, 0.907], ["O", 0.4873, 0.615, 0.8842], ["Dy", 0.2258, 0.3645, 0.8361], ["Ga", 0.0082, 0.2218, 0.5911], ["O", 0.0592, 0.58, 0.5677], ["Ga", 0.0315, 0.6193, 0.8362], ["O", 0.7946, 0.8554, 0.6886], ["O", 0.8978, 0.6827, 0.8097], ["O", 0.1416, 0.347, 0.8973], ["Ga", 0.3199, 0.5382, 0.5639], ["O", 0.1635, 0.3556, 0.7676], ["O", 0.4766, 0.0606, 0.4896], ["Ga", 0.7698, 0.6489, 0.845], ["O", 0.3185, 0.2113, 0.5563], ["O", 0.9856, 0.8062, 0.964], ["O", 0.0069, 0.0398, 0.4822], ["Ga", 0.2504, 0.8377, 0.5654], ["Ga", 0.8188, 0.1631, 0.9217], ["O", 0.6808, 0.7284, 0.4798], ["Ga", 0.1508, 0.486, 0.7301], ["O", 0.4545, 0.8708, 0.6816], ["Ga", 0.9447, 0.9809, 0.6214], ["O", 0.0656, 0.9715, 0.6626], ["O", 0.6173, 0.9349, 0.6239], ["Ga", 0.2043, 0.309, 0.5252], ["O", 0.6141, 0.4704, 0.6442], ["O", 0.069, 0.8755, 0.8995], ["O", 0.4791, 0.2838, 0.9477], ["O", 0.1269, 0.6354, 0.9817], ["Ga", 0.7251, 0.1504, 0.6002], ["O", 0.2336, 0.7717, 0.7009], ["O", 0.4058, 0.3343, 0.6446], ["O", 0.4167, 0.9383, 0.5642], ["O", 0.6477, 0.6024, 0.8109], ["Ga", 0.3221, 0.4765, 0.6566], ["O", 0.6685, 0.0455, 0.5545], ["Ga", 0.5706, 0.3219, 0.6621], ["O", 0.6011, 0.3709, 0.8541], ["Ga", 0.6165, 0.1428, 0.5107], ["O", 0.6083, 0.0294, 0.7064], ["O", 0.1565, 0.6955, 0.4683], ["O", 0.1892, 0.1445, 0.7158], ["O", 0.5669, 0.3607, 0.7224], ["O", 0.1364, 0.7448, 0.8196], ["O", 0.2742, 0.938, 0.8565], ["O", 0.0715, 0.8295, 0.5541], ["Ga", 0.0577, 0.9772, 0.5296], ["O", 0.3612, 0.8673, 0.4561], ["O", 0.8045, 0.3626, 0.7857], ["Dy", 0.9571, 0.4248, 0.9079], ["O", 0.2601, 0.5545, 0.8548], ["O", 0.0341, 0.6116, 0.8942], ["Ga", 0.3561, 0.0621, 0.5309], ["Ga", 0.5795, 0.7514, 0.9029], ["O", 0.5359, 0.5071, 0.4815], ["O", 0.5014, 0.1338, 0.8522], ["O", 0.1719, 0.5293, 0.676], ["O", 0.4048, 0.6211, 0.6407], ["O", 0.2989, 0.998, 0.9442], ["O", 0.7279, 0.7542, 0.885], ["Ga", 0.3204, 0.2282, 0.613], ["Ga", 0.2759, 0.2663, 0.7396], ["O", 0.3545, 0.0868, 0.645], ["O", 0.697, 0.1557, 0.4632], ["Ga", 0.7659, 0.0201, 0.693], ["O", 0.0009, 0.9807, 0.8182], ["O", 0.78, 0.3094, 0.6936], ["O", 0.0212, 0.8137, 0.7287], ["O", 0.417, 0.4998, 0.7981], ["Ga", 0.5118, 0.0205, 0.6595], ["Ga", 0.3326, 0.5987, 0.904], ["O", 0.2502, 0.4654, 0.5176], ["O", 0.3764, 0.3355, 0.88], ["O", 0.8203, 0.0076, 0.9603], ["Ga", 0.5379, 0.5193, 0.8392], ["O", 0.7036, 0.8598, 0.769], ["Ga", 0.5694, 0.4244, 0.5284], ["Ga", 0.3406, 0.9177, 0.8057], ["Ga", 0.5742, 0.9065, 0.5695], ["Ga", 0.978, 0.3608, 0.7823], ["O", 0.8598, 0.3588, 0.4564], ["O", 0.708, 0.4997, 0.5415], ["O", 0.2053, 0.9296, 0.7726], ["O", 0.645, 0.1682, 0.7749], ["O", 0.0037, 0.0607, 0.5765], ["O", 0.3886, 0.7632, 0.7913], ["O", 0.5134, 0.8997, 0.8826], ["Dy", 0.5278, 0.8299, 0.7431], ["O", 0.8018, 0.5765, 0.7061], ["O", 0.6608, 0.1501, 0.9074], ["O", 0.3625, 0.2386, 0.7857], ["Ga", 0.3047, 0.6317, 0.8072], ["Ga", 0.9697, 0.7299, 0.5815], ["Ga", 0.4674, 0.4796, 0.7439], ["O", 0.1514, 0.2045, 0.6264], ["O", 0.0239, 0.6962, 0.6371], ["Ga", 0.1123, 0.8933, 0.8457], ["Ga", 0.8823, 0.4371, 0.6852], ["O", 0.239, 0.8332, 0.6228], ["O", 0.8743, 0.8617, 0.4517], ["O", 0.9171, 0.2605, 0.9542], ["Ga", 0.7104, 0.2945, 0.7445], ["O", 0.005, 0.5115, 0.4916], ["O", 0.639, 0.1239, 0.9904], ["Ga", 0.1393, 0.5995, 0.514], ["O", 0.9367, 0.0697, 0.8975], ["Ga", 0.6509, 0.5767, 0.6863], ["O", 0.4877, 0.7813, 0.9495], ["Ga", 0.194, 0.0814, 0.6628], ["Ga", 0.7076, 0.6637, 0.5299], ["Ga", 0.0875, 0.5368, 0.6251], ["O", 0.2677, 0.7446, 0.9165], ["O", 0.2149, 0.2098, 0.4806], ["O", 0.9885, 0.4414, 0.7302], ["O", 0.039, 0.4562, 0.8253], ["O", 0.8499, 0.0563, 0.7409], ["Ga", 0.7296, 0.0195, 0.7796], ["O", 0.222, 0.9729, 0.5303], ["Ga", 0.2842, 0.329, 0.9271], ["Ga", 0.5511, 0.6056, 0.6072], ["O", 0.577, 0.2698, 0.541], ["Dy", 0.8992, 0.4548, 0.5533], ["O", 0.8624, 0.8508, 0.6034], ["O", 0.3313, 0.4187, 0.7164], ["O", 0.95, 0.4459, 0.6323], ["Dy", 0.0452, 0.0428, 0.7559], ["O", 0.5948, 0.1782, 0.6356], ["O", 0.6391, 0.6204, 0.9804], ["O", 0.5986, 0.7399, 0.5657], ["Ga", 0.1004, 0.8046, 0.6697], ["O", 0.2746, 0.6854, 0.5453], ["O", 0.4679, 0.9891, 0.7817], ["O", 0.5333, 0.62, 0.7237], ["O", 0.7555, 0.0356, 0.8357], ["O", 0.3871, 0.3484, 0.4462], ["Ga", 0.4917, 0.1479, 0.7955], ["O", 0.0809, 0.0704, 0.9746], ["O", 0.1991, 0.6106, 0.7629], ["O", 0.8567, 0.2634, 0.87], ["Ga", 0.1637, 0.7746, 0.7556], ["Ga", 0.7617, 0.371, 0.8413], ["O", 0.8566, 0.657, 0.5511], ["O", 0.2919, 0.4942, 0.9492], ["Ga", 0.0969, 0.7301, 0.9257], ["O", 0.8207, 0.5038, 0.8663], ["O", 0.2425, 0.2256, 0.9673], ["Ga", 0.9782, 0.9616, 0.939], ["Ga", 0.5251, 0.2605, 0.8916], ["O", 0.6506, 0.6869, 0.6434], ["O", 0.8308, 0.485, 0.9576], ["Ga", 0.3483, 0.7695, 0.659], ["Ga", 0.7333, 0.8225, 0.6376], ["O", 0.9956, 0.2001, 0.798], ["Ga", 0.9167, 0.113, 0.8423], ["O", 0.844, 0.2572, 0.5848]]}, "structure_after_r2scan": {"lattice_angstrom": [[11.229, 0.0, 0.0], [0.0, 11.229, 0.0], [0.0, 0.0, 32.294]], "sites_fractional": [["Ge", 0.9756, 0.9786, 0.4337], ["Ge", 0.264, 0.2632, 0.4313], ["Ge", 0.9669, 0.4725, 0.4389], ["Ge", 0.2554, 0.7666, 0.4334], ["Ge", 0.4624, 0.9799, 0.4373], ["Ge", 0.7644, 0.2605, 0.43], ["Ge", 0.4792, 0.4733, 0.4322], ["Ge", 0.7598, 0.7727, 0.435], ["Ge", 0.3647, 0.1174, 0.3893], ["Ge", 0.3695, 0.6225, 0.3928], ["Ge", 0.8752, 0.1216, 0.3889], ["Ge", 0.8646, 0.6196, 0.3942], ["Si", 0.1202, 0.3799, 0.3937], ["Si", 0.1234, 0.8786, 0.3907], ["Si", 0.6255, 0.3758, 0.3897], ["Si", 0.6219, 0.8839, 0.3939], ["Si", 0.2431, 0.9954, 0.3464], ["Si", 0.2451, 0.4998, 0.349], ["Si", 0.745, 0.0002, 0.348], ["Si", 0.7471, 0.4984, 0.3477], ["Ge", 0.004, 0.2512, 0.3482], ["Ge", 0.9984, 0.7467, 0.3499], ["Ge", 0.5003, 0.2469, 0.3483], ["Ge", 0.5007, 0.7513, 0.3501], ["Ge", 0.1264, 0.1236, 0.3043], ["Ge", 0.3736, 0.3764, 0.3043], ["Ge", 0.1264, 0.6236, 0.3043], ["Ge", 0.3736, 0.8764, 0.3043], ["Ge", 0.6264, 0.1236, 0.3043], ["Ge", 0.8736, 0.3764, 0.3043], ["Ge", 0.6264, 0.6236, 0.3043], ["Ge", 0.8736, 0.8764, 0.3043], ["Ge", 0.0014, 0.9986, 0.2598], ["Ge", 0.2486, 0.2514, 0.2598], ["Ge", 0.0014, 0.4986, 0.2598], ["Ge", 0.2486, 0.7514, 0.2598], ["Ge", 0.5014, 0.9986, 0.2598], ["Ge", 0.7486, 0.2514, 0.2598], ["Ge", 0.5014, 0.4986, 0.2598], ["Ge", 0.7486, 0.7514, 0.2598], ["Ge", 0.3736, 0.1236, 0.2164], ["Ge", 0.3736, 0.6236, 0.2164], ["Ge", 0.8736, 0.1236, 0.2164], ["Ge", 0.8736, 0.6236, 0.2164], ["Si", 0.1264, 0.3764, 0.2164], ["Si", 0.1264, 0.8764, 0.2164], ["Si", 0.6264, 0.3764, 0.2164], ["Si", 0.6264, 0.8764, 0.2164], ["Si", 0.2486, 0.9986, 0.1739], ["Si", 0.2486, 0.4986, 0.1739], ["Si", 0.7486, 0.9986, 0.1739], ["Si", 0.7486, 0.4986, 0.1739], ["Ge", 0.0014, 0.2514, 0.1739], ["Ge", 0.0014, 0.7514, 0.1739], ["Ge", 0.5014, 0.2514, 0.1739], ["Ge", 0.5014, 0.7514, 0.1739], ["Ge", 0.1264, 0.1236, 0.1304], ["Ge", 0.3736, 0.3764, 0.1304], ["Ge", 0.1264, 0.6236, 0.1304], ["Ge", 0.3736, 0.8764, 0.1304], ["Ge", 0.6264, 0.1236, 0.1304], ["Ge", 0.8736, 0.3764, 0.1304], ["Ge", 0.6264, 0.6236, 0.1304], ["Ge", 0.8736, 0.8764, 0.1304], ["Ge", 0.0116, 0.9887, 0.0873], ["Ge", 0.2508, 0.2525, 0.0825], ["Ge", 0.0031, 0.4938, 0.0842], ["Ge", 0.2525, 0.7507, 0.0864], ["Ge", 0.4975, 0.9974, 0.0829], ["Ge", 0.749, 0.2561, 0.0861], ["Ge", 0.504, 0.4948, 0.0838], ["Ge", 0.7512, 0.7525, 0.0867], ["Ge", 0.3689, 0.1223, 0.0361], ["Ge", 0.3749, 0.6228, 0.0403], ["Ge", 0.8772, 0.1172, 0.0494], ["Ge", 0.8738, 0.6242, 0.0438], ["Si", 0.1267, 0.3755, 0.0348], ["Si", 0.1593, 0.8952, 0.0424], ["Si", 0.6403, 0.3856, 0.0384], ["Si", 0.6351, 0.8774, 0.041], ["Si", 0.2367, 0.0868, 0.9768], ["Si", 0.2273, 0.5345, 0.995], ["Si", 0.7414, 0.0281, 0.0035], ["Si", 0.7464, 0.5292, 0.9951], ["Ge", 0.0004, 0.2184, 0.9987], ["Ge", 0.0294, 0.7504, 0.015], ["Ge", 0.5273, 0.239, 0.9988], ["Ge", 0.5313, 0.7288, 0.0002], ["O", 0.823, 0.0768, 0.6421], ["O", 0.4779, 0.5105, 0.5684], ["O", 0.0585, 0.3208, 0.5492], ["O", 0.2371, 0.4673, 0.6044], ["Dy", 0.8433, 0.7385, 0.7444], ["Ga", 0.6186, 0.0289, 0.8702], ["Ga", 0.3516, 0.8944, 0.9067], ["O", 0.4848, 0.616, 0.8844], ["Dy", 0.2238, 0.3687, 0.8357], ["Ga", 0.0058, 0.2265, 0.5904], ["O", 0.0554, 0.5817, 0.5662], ["Ga", 0.0277, 0.6226, 0.8365], ["O", 0.7876, 0.8547, 0.6884], ["O", 0.8947, 0.6872, 0.8099], ["O", 0.1351, 0.3492, 0.8961], ["Ga", 0.32, 0.5411, 0.5618], ["O", 0.1632, 0.3575, 0.7672], ["O", 0.4754, 0.0635, 0.4884], ["Ga", 0.7672, 0.6521, 0.8449], ["O", 0.3144, 0.2121, 0.5564], ["O", 0.9868, 0.8108, 0.9649], ["O", 0.0045, 0.0461, 0.4818], ["Ga", 0.2483, 0.8418, 0.5642], ["Ga", 0.8179, 0.1625, 0.9228], ["O", 0.6853, 0.744, 0.4815], ["Ga", 0.1517, 0.488, 0.7297], ["O", 0.4507, 0.8738, 0.6818], ["Ga", 0.944, 0.9847, 0.6204], ["O", 0.0635, 0.9739, 0.6624], ["O", 0.6125, 0.9358, 0.623], ["Ga", 0.2042, 0.3102, 0.5241], ["O", 0.6099, 0.4722, 0.6436], ["O", 0.0678, 0.877, 0.8995], ["O", 0.488, 0.2869, 0.9479], ["O", 0.1272, 0.6381, 0.9819], ["Ga", 0.7233, 0.1537, 0.5996], ["O", 0.2301, 0.7722, 0.6999], ["O", 0.4006, 0.3363, 0.6442], ["O", 0.413, 0.9428, 0.5628], ["O", 0.6453, 0.6037, 0.8111], ["Ga", 0.3203, 0.4807, 0.6554], ["O", 0.6638, 0.0511, 0.5546], ["Ga", 0.5635, 0.3246, 0.6607], ["O", 0.5988, 0.3733, 0.855], ["Ga", 0.612, 0.1476, 0.5098], ["O", 0.6065, 0.0301, 0.7057], ["O", 0.1556, 0.7063, 0.4694], ["O", 0.1877, 0.1479, 0.716], ["O", 0.5672, 0.3619, 0.7215], ["O", 0.1334, 0.7466, 0.8194], ["O", 0.2734, 0.9382, 0.8556], ["O", 0.0675, 0.8341, 0.5546], ["Ga", 0.0541, 0.9798, 0.5284], ["O", 0.3634, 0.8685, 0.4561], ["O", 0.8009, 0.3673, 0.7858], ["Dy", 0.952, 0.4283, 0.9087], ["O", 0.26, 0.5569, 0.8545], ["O", 0.0327, 0.6142, 0.8944], ["Ga", 0.3512, 0.0661, 0.5279], ["Ga", 0.577, 0.7529, 0.9033], ["O", 0.5226, 0.5195, 0.4814], ["O", 0.5025, 0.1351, 0.8518], ["O", 0.1701, 0.5277, 0.6752], ["O", 0.4037, 0.625, 0.6408], ["O", 0.2982, 0.0041, 0.9426], ["O", 0.7251, 0.7563, 0.8851], ["Ga", 0.3164, 0.2288, 0.6126], ["Ga", 0.2763, 0.2692, 0.7393], ["O", 0.3528, 0.0901, 0.6457], ["O", 0.7055, 0.1587, 0.4657], ["Ga", 0.7644, 0.0202, 0.6925], ["O", 0.0056, 0.9885, 0.8186], ["O", 0.7882, 0.3086, 0.6949], ["O", 0.0174, 0.8115, 0.7279], ["O", 0.4164, 0.5012, 0.7977], ["Ga", 0.509, 0.0214, 0.6591], ["Ga", 0.3299, 0.6015, 0.9041], ["O", 0.2476, 0.4677, 0.5166], ["O", 0.3715, 0.3315, 0.8804], ["O", 0.8219, 0.0106, 0.961], ["Ga", 0.5353, 0.5211, 0.8394], ["O", 0.7023, 0.861, 0.7689], ["Ga", 0.5644, 0.4292, 0.5256], ["Ga", 0.3379, 0.9192, 0.8044], ["Ga", 0.5702, 0.9107, 0.5682], ["Ga", 0.9752, 0.3657, 0.782], ["O", 0.8607, 0.363, 0.4574], ["O", 0.7074, 0.4993, 0.5356], ["O", 0.2031, 0.9308, 0.7711], ["O", 0.6445, 0.1699, 0.7742], ["O", 0.0033, 0.0651, 0.5761], ["O", 0.3874, 0.765, 0.7906], ["O", 0.5121, 0.9015, 0.883], ["Dy", 0.5271, 0.8315, 0.7425], ["O", 0.8005, 0.577, 0.705], ["O", 0.6611, 0.1481, 0.9074], ["O", 0.3625, 0.2397, 0.7853], ["Ga", 0.3038, 0.6335, 0.8066], ["Ga", 0.9673, 0.7308, 0.581], ["Ga", 0.4684, 0.482, 0.7435], ["O", 0.1487, 0.2076, 0.6267], ["O", 0.0241, 0.6963, 0.6361], ["Ga", 0.1111, 0.8945, 0.8459], ["Ga", 0.8846, 0.4387, 0.6849], ["O", 0.2374, 0.8374, 0.6219], ["O", 0.8826, 0.8609, 0.4509], ["O", 0.9158, 0.2624, 0.9544], ["Ga", 0.7105, 0.2967, 0.744], ["O", 0.0033, 0.5175, 0.4904], ["O", 0.642, 0.1259, 0.9915], ["Ga", 0.1381, 0.603, 0.5125], ["O", 0.9362, 0.0721, 0.8977], ["Ga", 0.6499, 0.5784, 0.6851], ["O", 0.4879, 0.7817, 0.9501], ["Ga", 0.1914, 0.0841, 0.6629], ["Ga", 0.7046, 0.6655, 0.5291], ["Ga", 0.0864, 0.537, 0.6233], ["O", 0.2664, 0.7475, 0.9165], ["O", 0.2227, 0.2074, 0.4809], ["O", 0.988, 0.4484, 0.7307], ["O", 0.0378, 0.4611, 0.8244], ["O", 0.8494, 0.0545, 0.7405], ["Ga", 0.7286, 0.0205, 0.779], ["O", 0.218, 0.9758, 0.5295], ["Ga", 0.2747, 0.3303, 0.9263], ["Ga", 0.5478, 0.6113, 0.6064], ["O", 0.5678, 0.2751, 0.5392], ["Dy", 0.8971, 0.4563, 0.5489], ["O", 0.8617, 0.8537, 0.6036], ["O", 0.3319, 0.422, 0.7164], ["O", 0.9527, 0.4427, 0.6325], ["Dy", 0.0441, 0.0489, 0.7559], ["O", 0.5941, 0.1815, 0.6356], ["O", 0.6393, 0.6214, 0.9814], ["O", 0.5954, 0.7427, 0.5655], ["Ga", 0.0971, 0.8065, 0.6688], ["O", 0.2723, 0.6886, 0.5454], ["O", 0.4671, 0.9901, 0.7813], ["O", 0.5352, 0.6223, 0.7237], ["O", 0.7554, 0.0365, 0.8352], ["O", 0.3896, 0.3488, 0.4461], ["Ga", 0.4914, 0.149, 0.7952], ["O", 0.0832, 0.0761, 0.9749], ["O", 0.1993, 0.6131, 0.7624], ["O", 0.8542, 0.2664, 0.8704], ["Ga", 0.1607, 0.7761, 0.7545], ["Ga", 0.7593, 0.3734, 0.8415], ["O", 0.8467, 0.6535, 0.5561], ["O", 0.2874, 0.4957, 0.9486], ["Ga", 0.0951, 0.7324, 0.9266], ["O", 0.8188, 0.5067, 0.8662], ["O", 0.2458, 0.2297, 0.9679], ["Ga", 0.9805, 0.9655, 0.9394], ["Ga", 0.5234, 0.261, 0.8921], ["O", 0.6485, 0.6891, 0.6429], ["O", 0.8284, 0.4873, 0.958], ["Ga", 0.3452, 0.7734, 0.6582], ["Ga", 0.7306, 0.8249, 0.6365], ["O", 0.9913, 0.2048, 0.7975], ["Ga", 0.9155, 0.1171, 0.8427], ["O", 0.8415, 0.2605, 0.584]]}, "definitions": "The barrier for holes is the channel's valence edge less the insulator's, and that for electrons is the insulator's conduction edge less the channel's. By our own rule, the glass's valence edge passes over one filled level for every 20 anions, which in oxides usually puts it 0.2 to 0.7 eV under the highest, and with nitrogen can put it further. Its conduction edge passes over up to as many empty levels that are spread over fewer than ten atoms.", "run_times": ["r²SCAN and HSE06 on the channel's crystal in our DFT code (8 atoms): 227 s on 16 vCPUs (AMD EPYC).", "melt, quench and vibrations of the glass with PET-MAD, 6 runs (120 atoms): 1,575 to 2,671 s each on 4 vCPUs (AMD EPYC, Intel Xeon).", "r²SCAN relaxation of the glass in our DFT code, 6 runs (120 atoms): 193 to 624 s each on 16 vCPUs (AMD EPYC, Intel Xeon).", "levels of the glass in our DFT code, once with HSE06 and twice with dielectric-dependent PBE0, 6 runs (120 atoms): 369 to 720 s each on 16 vCPUs (AMD EPYC).", "melt and quench of the insulator on the channel with PET-MAD, 10 runs (249 atoms): 960 to 1,653 s each on 16 vCPUs (AMD EPYC, Intel Xeon).", "r²SCAN relaxation of the stack in our DFT code, 10 runs (249 atoms): 240 to 558 s each on 16 vCPUs (AMD EPYC, Intel Xeon)."]}